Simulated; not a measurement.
{"formula": "Ca5SeS4", "space_group": "C2/m", "property": "point defect", "of": {"defect": "S on Se's site"}, "method": {"name": "DD-RSH-CAM supercell at one k-point, with the atoms held where r²SCAN left them after a search in PBEsol, and corrected for its size", "program": "VASP 6.6.1, with our DFT code for the band gap and the permittivities, and pydefect 0.10.1 for the correction"}, "notes": ["Charges from +2 to −2 were calculated, in a supercell of 50 atoms whose images lie 10.0 Å apart. There, at one mean-value k-point, away from Γ, VASP relaxed 17 defect structures with PBEsol, and then, with r²SCAN, the best at each charge that the defect held. A relaxation stops, often at its first step in the second functional, once it is predicted to gain under 4 meV more in the first or 8 meV in the second, and that gain is counted. One that runs out of steps may have up to 50 meV left. The size correction (after Kumagai and Oba) uses a static permittivity of 10.9 to 11.0 by axis.", "An electron that might trap itself beside it wasn't sought. Only the nearest neighbours are listed, so longer bonds may be left out.", "The remaining notes are on the crystal's structure and ground state.", "The gap in r²SCAN is typically 20 to 30% too narrow, by our tests."], "values": {"host_band_gap_eV": 3.99, "stable_charges": [0], "transition_levels": []}, "structure": {"cell": {"a": 13.471, "b": 4.06, "c": 9.952, "beta": 119.5}, "sites": [["Ca", "2a", 0, 0, 0], ["Ca", "4i", 0.2022, 0, 0.805], ["Ca", "4i", 0.3968, 0, 0.6038], ["Se", "2c", 0, 0, 0.5], ["S", "4i", 0.2004, 0, 0.298], ["S", "4i", 0.4006, 0, 0.0993]], "relaxed_in": "r²SCAN", "starting_structure": "a calculated one from the Alexandria database"}, "ground_state": {"method": "r²SCAN", "program": "our DFT code", "energy_above_hull_meV_per_atom": 6, "magnetic_order": "none"}, "notes_on_the_results": {"notes": ["VASP then ran DD-RSH-CAM on two of the defect's structures and on the perfect cell, with the atoms held. Those are the states that were stable in r²SCAN or might become so, and the hybrid hasn't tested any other charge. The valence-band top is the perfect cell's highest level, moved by r²SCAN's step from its k-point to the true top, and the gap of 4.0 eV is DD-RSH-CAM's by our DFT code. DD-RSH-CAM's share of exact exchange falls from 100% at short range to 21% at long range, which is the inverse of the crystal's electronic permittivity, and is half way between at 0.4 Å.", "The defect is neutral at every Fermi level, with no level found in the gap. No positive state was found to be stable in the gap (though the crossing (+2/0) lies only 0.15 eV inside the valence band). No negative state was found to be stable in the gap.", "Counting from the valence-band top, the study from r²SCAN's energies, in HSE06's gap of 3.2 eV, has no level in the gap.", "At a charge of 0, it has 6 Ca at 2.87 Å, where Se had 6 Ca at 2.92 Å."], "on_the_method": {"known_error": "This sort of defect wasn't checked systematically, but donors' levels deeper than 0.1 eV were 0.4 eV from measured ones on average, and anion vacancies' 0.2 eV."}}, "run_times": {"this_property": ["Our DFT code, r²SCAN DFPT permittivity and Born charges with their ground state (10 atoms, 48 k-points, further k-points of its own for the field's response): 15 s on 16 vCPUs (AMD EPYC).", "Our DFT code, RPA@r²SCAN dielectric matrix at one q-point with its ground state (10 atoms, 3 k-points, 988 empty bands, 150 eV screening cutoff): 14 s on 16 vCPUs (AMD EPYC).", "Our DFT code, DD-RSH-CAM single point (10 atoms, 54 k-points): 56 s on 16 vCPUs (AMD EPYC).", "Our DFT code, DD-RSH-CAM's screened stand-in single point with band energies (10 atoms, 54 k-points, bands at 2 k-points): 81 s on 16 vCPUs (AMD EPYC).", "Our DFT code, r²SCAN single point (10 atoms, 48 k-points): 5 s on 4 vCPUs (AMD EPYC).", "Our DFT code, HSE06 single point with band energies (10 atoms, 54 k-points, bands at 2 k-points): 95 s on 16 vCPUs (AMD EPYC).", "Our DFT code, r²SCAN single point with band energies (10 atoms, 108 k-points, bands at 4 k-points): 15 s on 4 vCPUs (AMD EPYC).", "Our DFT code, r²SCAN DFPT Γ-point phonons, permittivity and Born charges with their ground state (10 atoms, 48 k-points, further k-points of its own for the field's response): 38 s on 16 vCPUs (AMD EPYC).", "pydefect, finite-size charge corrections, 21 runs: 2 to 3 s each on 4 vCPUs, summing to 46 s.", "Its runs, timed or not, include those on the perfect crystal, and the semilocal search for the defect's structures."]}}